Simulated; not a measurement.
{"formula": "Sr3BiN", "space_group": "Pm-3m", "property": "point defect", "of": {"defect": "Bi on N's site"}, "method": {"name": "DD-RSH-CAM supercell at one k-point, with the atoms held where r²SCAN+rVV10 left them after a search in PBEsol, and corrected for its size", "program": "VASP 6.6.1, with our DFT code for the band gap and the permittivities, our DFT code for the step to the valence-band top, and pydefect 0.10.1 for the correction", "known_error": "This sort of defect wasn't checked systematically, but donors' levels deeper than 0.1 eV were 0.4 eV from measured ones on average, and anion vacancies' 0.2 eV. Any check of this hybrid's levels against measurement, here or in the notes, used r²SCAN's step from the supercell's highest filled level to the valence-band top. None was repeated with the hybrid's own step, which is used here. That step is calculated in our DFT code, and is taken to be the same in VASP."}, "notes": ["Charges from +2 to −2 were calculated, in a supercell of 50 atoms whose images lie 11.6 Å apart. There, at one mean-value k-point, away from Γ, VASP relaxed 14 defect structures with PBEsol, and then, with r²SCAN+rVV10, the best at each charge that the defect held. A relaxation stops, often at its first step in the second functional, once it is predicted to gain under 4 meV more in the first or 8 meV in the second, and that gain is counted. One that runs out of steps may have up to 50 meV left. The size correction (after Kumagai and Oba) uses a static permittivity of 28.", "An electron that might trap itself beside it wasn't sought. Only the nearest neighbours are listed, so longer bonds may be left out.", "The remaining notes are on the crystal's structure and ground state.", "The ground state's two gaps alone don't show whether spin–orbit coupling has inverted the bands.", "Without spin–orbit coupling, the gap in r²SCAN+rVV10 of a compound of Pb, Bi or Po can be far wider than the real one, as it is in PbTe and Bi₂Te₃.", "With spin–orbit coupling a gap in r²SCAN+rVV10 is usually too narrow, unless the bands are inverted, so it needn't be nearer the real one than the gap without."], "caution": "Some of these results are doubtful; see the notes after them.", "structure": {"cell": {"a": 5.199}, "sites": [["Sr", "3c", 0, 0.5, 0.5], ["Bi", "1a", 0, 0, 0], ["N", "1b", 0.5, 0.5, 0.5]], "relaxed_in": "r²SCAN+rVV10", "starting_structure": "a calculated one from the Materials Project"}, "values": {"host_band_gap_eV": 0.96, "stable_charges": [1, 0], "transition_levels": [{"charges": "+1/0", "above_valence_band_eV": 0.09, "below_conduction_band_eV": 0.87}]}, "ground_state": {"method": "r²SCAN+rVV10", "program": "our DFT code", "energy_above_hull_meV_per_atom": 0, "magnetic_order": "none"}, "notes_on_the_results": {"notes": ["VASP then ran DD-RSH-CAM on four of the defect's structures and on the perfect cell, with the atoms held. Those are the states that were stable in r²SCAN or might become so, and the hybrid hasn't tested any other charge. The valence-band top is the perfect cell's highest level, moved by DD-RSH-CAM's own step from its k-point to the true top, and the gap of 1.0 eV is DD-RSH-CAM's by our DFT code. These values leave out spin–orbit coupling, which narrows the ground state's gap by 0.21 eV. The step from the perfect cell's highest filled level to the valence-band top is 0.42 eV, by two DD-RSH-CAM runs in our DFT code on r²SCAN+rVV10's structures: the perfect supercell at its one k-point, and the crystal's own cell on a k-mesh. Having only one k-point shifts that level, usually downwards through the exact exchange, and counting the step from it cancels that error. DD-RSH-CAM's share of exact exchange falls from 100% at short range to 11% at long range, which is the inverse of the crystal's electronic permittivity, and is half way between at 0.4 Å.", "As the Fermi level rises through the gap, the defect's charge goes from +1 to 0. (+1/0) lies 0.09 eV above the valence-band top and 0.87 eV below the conduction-band bottom. No negative state was found to be stable in the gap.", "Counting from the valence-band top, the study from r²SCAN+rVV10's energies, in HSE06's gap of 0.9 eV, has (+1/0) at 0.17 eV. That puts (+1/0) 0.75 eV below HSE06's conduction-band bottom.", "At a charge of 0, it has 6 Sr at 2.93 Å, where N had 6 Sr at 2.60 Å. At a charge of +1, with one unpaired electron and 42% of the atoms' spin on one Bi, it has 6 Sr at 2.95 Å, where N had 6 Sr at 2.60 Å.", "The level (+1/0) lies so near the valence-band top that the charge +1 may not be stable.", "The remaining notes are on the crystal's structure and ground state.", "Learned potentials relaxed some other structures of this formula and put them higher, and DFT didn't calculate them, so one may still be lower."]}, "run_times": {"this_property": ["Our DFT code, r²SCAN DFPT permittivity and Born charges with their ground state (5 atoms, 256 k-points, 2,048-point k-mesh for the density and further k-points of its own for the field's response): 40 s on 4 vCPUs (AMD EPYC).", "Our DFT code, RPA@r²SCAN dielectric matrix at one q-point with its ground state (5 atoms, 4 k-points, 1,261 empty bands, 150 eV screening cutoff): 11 s on 16 vCPUs (AMD EPYC).", "Our DFT code, DD-RSH-CAM single point (5 atoms, 108 k-points): 19 s on 16 vCPUs (AMD EPYC).", "Our DFT code, r²SCAN single point, 2 runs (5 atoms): 5 s (54 k-points) and 6 s (256 k-points) on 4 vCPUs (AMD EPYC).", "Our DFT code, r²SCAN single point with band energies, 3 runs (5 atoms): from 5 s (256 k-points, bands at 2 k-points) to 10 s (256 k-points, bands at 44 k-points) on 4 vCPUs (AMD EPYC), summing to 21 s.", "Our DFT code, HSE06 single point (5 atoms, 108 k-points): 14 s on 16 vCPUs (AMD EPYC).", "Our DFT code, r²SCAN DFPT Γ-point phonons, permittivity and Born charges with their ground state (5 atoms, 256 k-points, 2,048-point k-mesh for the density and further k-points of its own for the field's response): 26 s on 16 vCPUs (AMD EPYC).", "pydefect, finite-size charge corrections, 22 runs: 2 to 4 s each on 4 vCPUs (AMD EPYC), summing to 50 s.", "Our DFT code, DD-RSH-CAM single point of the perfect supercell for the step to the valence-band top (50 atoms, 1 k-point): 52 s on 16 vCPUs (Intel Xeon).", "Our DFT code, DD-RSH-CAM single point with band edges for the step to the valence-band top (5 atoms, 125 k-points): 13 s on 16 vCPUs (Intel Xeon).", "Its runs, timed or not, include those on the perfect crystal, and the semilocal search for the defect's structures."]}}